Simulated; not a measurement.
{"material": "amorphous Nb₄₇Ti₄₇Si₆ oxide", "nominal_atomic_percent": {"Nb": 14.53, "O": 69.09, "Si": 1.85, "Ti": 14.53}, "how_its_cells_were_made": "The learned potential PET-MAD-S 1.6 cooled 6 melts of about 97 atoms (starting temperature 3100 to 4000 K) at 69 to 87 K/ps, with its pressure corrected to DFT's, to 45% of their starting temperature, and then to 300 K in a few ps. VASP, in r²SCAN+rVV10 without spin, then relaxed each glass's atoms and volume at 0 K. Springs kept the hot anions from pairing. So fast a quench leaves more disorder than a real glass has, and the composition may really crystallise or unmix.", "cell": "Number 4 of 6. One cell's values scatter about the glass's.", "atoms_in_the_cell": {"Nb": 14, "O": 67, "Si": 2, "Ti": 14}, "structure": {"method": "A learned potential's quench, last relaxed in r²SCAN+rVV10 by our DFT code.", "cubic_cell_side_angstrom": 10.907, "positions_angstrom": {"Nb": [[6.65, 5.87, 6.67], [9.64, 10.21, 1.31], [6.95, 0.33, 5.29], [1.19, 9.5, 7.71], [3.87, 0.12, 4.16], [9.95, 10.47, 4.8], [0.05, 5.45, 0.62], [1.83, 6.29, 8.49], [8.28, 5.41, 3.46], [7.88, 4.84, 0.17], [5.34, 6.98, 9.71], [2.07, 2.41, 1.31], [0.5, 5.63, 5.46], [1.6, 2.54, 5.09]], "O": [[8.84, 0.67, 6.46], [8.53, 3.07, 0.83], [5.57, 1.3, 10.7], [4.17, 6.6, 5.11], [8.8, 3.41, 3.6], [2.24, 0.68, 4.83], [9.98, 5.97, 4.32], [10.76, 1.36, 4.94], [6.93, 4.92, 2.07], [8.26, 8.99, 1.86], [10.79, 5.45, 7.23], [5.95, 8.61, 9.1], [7.35, 5.07, 5.06], [2.0, 9.99, 9.42], [1.07, 6.32, 10.26], [9.24, 5.59, 1.6], [9.56, 5.34, 10.1], [10.87, 3.69, 5.22], [0.78, 3.74, 0.77], [2.82, 8.53, 1.95], [8.71, 9.4, 8.26], [0.15, 0.31, 8.22], [9.97, 0.97, 2.09], [0.82, 6.47, 2.0], [5.6, 5.73, 8.33], [4.96, 0.74, 5.63], [5.37, 2.44, 8.1], [5.24, 4.43, 6.15], [8.18, 9.58, 4.84], [6.95, 6.44, 10.58], [3.64, 2.85, 5.19], [7.8, 3.88, 9.27], [2.06, 4.64, 4.8], [1.39, 7.49, 4.32], [10.68, 3.23, 8.75], [8.43, 1.01, 4.1], [7.64, 0.41, 1.33], [1.73, 2.62, 3.09], [1.55, 0.64, 0.92], [3.64, 9.23, 4.29], [10.69, 9.62, 3.3], [4.01, 0.8, 2.44], [0.58, 7.91, 8.27], [0.1, 8.89, 1.01], [5.05, 9.73, 0.93], [6.05, 3.88, 10.88], [5.48, 7.99, 2.71], [6.55, 7.7, 6.35], [8.21, 5.92, 7.57], [3.42, 7.03, 8.91], [6.28, 2.24, 2.38], [4.42, 7.13, 0.47], [3.72, 3.13, 1.01], [1.84, 2.01, 9.7], [4.53, 4.61, 3.11], [6.89, 2.25, 5.59], [8.86, 3.41, 6.79], [1.67, 2.46, 7.01], [7.76, 7.17, 3.69], [7.85, 1.24, 9.09], [2.17, 4.42, 8.6], [6.09, 10.48, 3.69], [2.7, 9.14, 6.74], [6.54, 10.42, 6.99], [10.87, 9.62, 6.12], [2.0, 6.55, 6.54], [9.99, 10.84, 10.45]], "Si": [[4.4, 8.36, 1.55], [1.35, 3.01, 8.51]], "Ti": [[9.2, 2.53, 5.25], [5.2, 2.57, 6.32], [9.14, 0.27, 8.3], [0.97, 0.36, 10.08], [3.96, 4.79, 4.75], [1.1, 8.21, 2.43], [8.35, 1.95, 2.2], [9.34, 4.4, 8.22], [7.07, 8.91, 7.67], [7.07, 8.74, 3.21], [5.42, 3.69, 1.75], [5.72, 0.49, 1.34], [6.5, 2.41, 9.53], [2.89, 7.85, 5.32]]}}, "density": {"method": "The volume that VASP's r²SCAN+rVV10 gave after the learned potential's quench.", "known_error": "It was 4% from the measured density (root mean square) in 45 oxide glasses and dense films.", "g_per_cm3": 3.97}, "thermal_conductivity": {"method": "Calculated by the harmonic theory of Allen and Feldman, in r²SCAN+rVV10 without spin, by our plane-wave PAW DFT code. That relaxed the cell's atoms again at its volume, to 0.003 eV/Å, and found its force constants by perturbation theory, at 500 eV and Γ. They were interpolated to 4×4×4 wavevectors, with the long-ranged forces of the Born charges. A mode's diffusivity sums its couplings to the others by the heat flux, and we gave that sum's delta function a Gaussian's standard deviation of 1.2 meV, which is four spacings of the lower half of the modes. The modes have Bose–Einstein statistics, and the structure is frozen at every temperature. Anharmonicity, the long free paths of sound waves, any electrons' heat and a film's interfaces are left out.", "known_error": "It usually reads low, and it failed its check on films. For about 55 bulk oxide glasses at room temperature, it gave a median 0.8 of the measured value, and 0.65 to 1.1 for eight in ten. About a quarter of those were measured as diffusivities, which we multiplied by our own heat capacities. For 19 oxide and nitride films the median was 0.8 too, but that range was 0.5 to 1.6, and it predicted the changes between one laboratory's films no better than assuming none. In–Zn and In–Ga–Zn oxides read 0.45 to 0.75, and no oxide of Hf or Zr could be checked. Other temperatures are nearly unchecked, and the cold values can be much lower still, as Si₃N₄'s was at 100 K.", "at_300_k_w_per_m_k": 0.896, "along_x_y_and_z_at_300_k_w_per_m_k": [0.888, 0.876, 0.923], "by_temperature_w_per_m_k": {"100 K": 0.447, "150 K": 0.618, "200 K": 0.74, "250 K": 0.829, "300 K": 0.896, "400 K": 0.983, "500 K": 1.03, "600 K": 1.07}}, "dielectric_response": {"method": "Perturbation theory in r²SCAN+rVV10 by our DFT code, on a shifted 2×2×2 mesh, with the ions' part from the harmonic modes at Γ. One soft mode can dominate that part in a cell.", "known_error": "These weren't themselves checked against measurements. In 356 oxide cells both constants were a median 2% above those of a method in VASP, whose static constant erred by about 25% against measured oxides. That one was 1.6 to 1.8 times too high for five of nine films with much La or Zr, and only 0.4 to 0.6 of the four highest measured constants, those of Nb₂O₅, SrTa₂O₆, LaLuO₃ and a bismuth borate.", "electronic_dielectric_constant": 4.67, "static_dielectric_constant": 22.1, "mean_born_charges_e": {"Nb": 6.29, "O": -2.53, "Si": 4.5, "Ti": 5.18}}, "run_times": ["r²SCAN+rVV10 relaxation, perturbation theory with a field and Allen–Feldman sums in our DFT code (97 atoms): 483 s on 16 vCPUs (AMD EPYC)."]}